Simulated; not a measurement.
{"formula": "Zn4Se3S", "space_group": "P-43m", "property": "surface energy and band edges", "of": {"face": "(2 1 1)", "terminations": ["half a plane of Zn2Se2, with Zn2SeS at 1.11 Å beneath it as cut", "half a plane of Zn2Se2, with Zn2SeS at 1.17 Å beneath it as cut"]}, "method": {"name": "r²SCAN on a slab", "program": "dft"}, "notes": ["The cut leaves half of one plane on each side, and a face that ends in a whole plane can have very different values.", "The cut breaks 7.8 Zn–Se (2.45 Å) and 2.6 Zn–S (2.36 Å) bonds per nm², for the two new faces together.", "The slab's two sides differ, so its energy and stress are their means, and any pair of numbers is in the order of the terminations.", "The slab is bare and stoichiometric. A learned potential (PET-OMat) chose its cut.", "The remaining notes are on the crystal's structure and ground state.", "The gap in r²SCAN is typically 20 to 30% too narrow, by our tests."], "caution": "Some of these results are doubtful; see the notes after them.", "values": {"mean_surface_energy_J_per_m2": null, "ionisation_energy_eV": null, "electron_affinity_eV": null}, "structure": {"cell": {"a": 5.597}, "sites": [["Zn", "4e", 0.2436, 0.2436, 0.2436], ["Se", "3c", 0, 0.5, 0.5], ["S", "1a", 0, 0, 0]], "relaxed_in": "r²SCAN", "starting_structure": "an ordered model of a disordered alloy, made by putting other elements into a structure from the Materials Project or the Crystallography Open Database and relaxing it with the learned potential PET-OMat", "slab": {"atoms": 64, "thickness_A": 18.3, "surface_cell": {"a": 7.92, "b": 9.7, "gamma": 90.0}}}, "ground_state": {"method": "r²SCAN", "program": "dft", "energy_above_hull_meV_per_atom": 7, "magnetic_order": "none"}, "notes_on_the_results": {"notes": ["As cut, the slab has an electric field inside, from a polar cut or from charge that passes between its sides, and it wasn't relaxed. Another termination of this face needn't have one. Such a field tilts a slab's levels, and makes its energy depend on its thickness. So its figures are unreliable, and none is given as a value."], "on_the_method": {"known_error": "None applies, since it gives no value."}}, "run_times": {"this_property": ["The learned potential PET-OMat, first guess at the structure, which DFT may not use (8 atoms): 8 s on 4 vCPUs (Intel Xeon).", "The learned potential PET-OMat, screening and relaxations of candidate slabs, 4 runs (at most 128 atoms): from 48 s (1 face) to 3.2 min (9 faces) on 16 vCPUs (AMD EPYC), summing to 6.8 min.", "r²SCAN single point, 11 runs: from 19 s (32 atoms, 16 k-points, cell with vacuum) to 7.8 min (96 atoms, 28 k-points, cell with vacuum) on 16 vCPUs (AMD EPYC), summing to 27 min.", "r²SCAN single point, 9 runs: from 6 s (8 atoms, 80 k-points) to 2.8 min (8 atoms, 1,218 k-points) on 4 vCPUs (AMD EPYC), summing to 5.4 min.", "r²SCAN relaxation in a fixed cell, 4 runs (9 k-points, cell with vacuum): from 16 s (24 atoms, 3 steps) to 24 s (40 atoms, 4 steps) on 16 vCPUs (AMD EPYC), summing to 75 s.", "r²SCAN single point with band energies, 2 runs (cell with vacuum): 43 s (32 atoms, 16 k-points, bands at 24 k-points) and 54 s (40 atoms, 12 k-points, bands at 22 k-points) on 16 vCPUs (AMD EPYC).", "r²SCAN single point with band energies (8 atoms, 54 k-points, bands at 1 k-point): 7 s on 4 vCPUs (AMD EPYC).", "HSE06 single point (8 atoms, 54 k-points): 11 s on 16 vCPUs (AMD EPYC).", "HSE06 single point, 2 runs (24 atoms, cell with vacuum): 4.4 min (9 k-points) and 4.6 min (6 k-points) on 16 vCPUs (AMD EPYC).", "Together these used 13 vCPU-hours.", "These runs were for 5 cuts of its faces together."]}}